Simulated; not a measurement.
{"formula": "SiC", "space_group": "P6_3mc", "property": "self-trapping of a carrier as a small polaron", "of": {"carrier": "electron"}, "method": {"name": "r²SCAN supercell at one k-point, searched from several distortions in PBEsol, with the carrier's self-interaction avoided by taking its energy from an orbital of the distorted, neutral cell and its forces from a run with a twentieth of it", "program": "VASP 6.6.1, with our DFT code for the permittivities", "known_error": "In 34 cases in oxides and halides, of which only three were free holes, it agreed with measurement on whether a carrier traps itself."}, "notes": ["A starting distortion around a single atom was calculated for Si, and for no other element.", "The remaining notes are on the crystal's structure and ground state.", "A crystal with this formula and space group has been made, but this one began from another, predicted structure, and needn't have the same arrangement of atoms.", "The gap in r²SCAN is typically 20 to 30% too narrow, by our tests."], "caution": "The crystal's structure or ground state is in some doubt; see the notes after the results.", "values": {"trapping_energy_eV": 0.0}, "structure": {"cell": {"a": 3.078, "c": 10.076}, "sites": [["Si", "2a", 0, 0, 0], ["Si", "2b", "1/3", "2/3", 0.2501], ["C", "2a", 0, 0, 0.1874], ["C", "2b", "1/3", "2/3", 0.4381]], "relaxed_in": "r²SCAN", "starting_structure": "a calculated one from the Alexandria database"}, "ground_state": {"method": "r²SCAN", "program": "our DFT code", "energy_above_hull_meV_per_atom": 0, "magnetic_order": "none"}, "notes_on_the_results": {"notes": ["The supercell has 96 atoms, and its images lie 10.1 Å apart. In that cell, at one mean-value k-point, away from Γ, VASP relaxed three starting distortions with PBEsol, in which none bound the electron, and then the likeliest of them with r²SCAN. In r²SCAN, at that k-point, the undistorted cell's lowest empty orbital is 61% on Si and 39% on C, counting only what lies within spheres about the atoms, which would miss much of it if it is s-like.", "No self-trapped electron was found. From the likeliest starting structure it spread too far to count as localised in both functionals, even when the forces that it exerts on the atoms were artificially increased. So the trapping energy is given as 0. A large polaron, wider than the cell, isn't ruled out.", "The remaining notes are on the crystal's structure and ground state.", "Another structure of this formula is level with the crystal within the error of its estimate. The estimate rests on a stored DFT result in VASP's r²SCAN, shifted by a fit to the scale of our DFT code's r²SCAN. Only the shift depends on a structure that a learned potential relaxed."]}, "run_times": {"this_property": ["Our DFT code, r²SCAN single point (8 atoms, 192 k-points): 10 s on 4 vCPUs (Intel Xeon).", "Our DFT code, r²SCAN DFPT Γ-point phonons, permittivity and Born charges with their ground state (8 atoms, 192 k-points, 192-point k-mesh for the density and further k-points of its own for the field's response): 13 s on 16 vCPUs (Intel Xeon)."]}}